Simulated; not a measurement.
{"formula": "Mg8PdAg2", "space_group": "C2/m", "property": "Bader charges", "method": {"name": "r²SCAN, with Bader's analysis of the density", "program": "our DFT code", "known_error": "In our tests on over 100 crystals, our DFT code's and VASP's mean charges of an element differed by 0.01 e in the median, and by about 0.3 e at most, in perchlorates, where our DFT code's match a calculation with all the electrons."}, "notes": ["A Bader charge is not an oxidation state: in a salt it's usually smaller, and in an alloy it also counts how the atoms share the space.", "Our own script averages the atoms' charges, and gives any maximum of the density on a bond between two like atoms of a non-metal or metalloid to those atoms.", "Electrons between the atoms, as in an electride, count as an atom's unless the density has a maximum there."], "values": {"mean_charges_e": {"Mg": 1.39, "Pd": -4.34, "Ag": -3.4}, "mean_basin_volumes_Å3": {"Mg": 8.2, "Pd": 54.0, "Ag": 48.5}}, "structure": {"cell": {"a": 15.145, "b": 4.661, "c": 6.645, "beta": 112.7}, "sites": [["Mg", "4i", 0.1078, 0, 0.4299], ["Mg", "4i", 0.1617, 0, 0.9246], ["Mg", "4i", 0.3195, 0, 0.7588], ["Mg", "4i", 0.4796, 0, 0.2271], ["Pd", "2a", 0, 0, 0], ["Ag", "4i", 0.3152, 0, 0.3291]], "relaxed_in": "r²SCAN", "starting_structure": "a calculated one from the Alexandria database"}, "ground_state": {"method": "r²SCAN", "program": "our DFT code", "energy_above_hull_meV_per_atom": 32, "magnetic_order": "none"}, "run_times": {"this_property": ["Our DFT code, r²SCAN single point with Bader charges (11 atoms, 432 k-points): 16 s on 16 vCPUs (AMD EPYC)."]}}